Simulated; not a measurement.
{"formula": "CoO", "space_group": "Fm-3m", "property": "the elastic constants, and the bulk, shear and Young's moduli", "method": {"name": "small strains, starting from the crystal as relaxed in r²SCAN+rVV10", "program": "our DFT code", "run_in": "r²SCAN+rVV10", "as_run": ["Our DFT code strained the relaxed crystal, in r²SCAN+rVV10."], "in_general": "The cell is strained slightly along each independent direction, its atoms are relaxed, and the elastic constants are read from the stresses, in the ground state's own method and magnetic order. The moduli are Hill's means for a dense polycrystal at 0 K. They say how a perfect crystal gives at first, and nothing of when it yields or breaks. Our DFT code, VASP or ABINIT gives the forces and stresses, and our own scripts fit the constants to them. Outside our DFT code they also relax the atoms, and they correct VASP's stress for its cutoff."}, "notes": ["Our DFT code strained the relaxed crystal, in r²SCAN+rVV10."], "structure": {"cell": {"a": 4.216}, "sites": [["Co", "4a", 0, 0, 0], ["O", "4b", 0.5, 0.5, 0.5]], "relaxed_in": "r²SCAN+rVV10", "starting_structure": "a measured one from the Crystallography Open Database"}, "values": {"bulk_modulus_in_GPa": 205, "shear_modulus_in_GPa": 70, "Young's_modulus_in_GPa": 189}, "notes_on_the_results": {"notes": ["Elastic constants in GPa (atoms relaxed under strains of about 1%, averaged over magnetic domains): C₁₁ = 313, C₁₂ = 151, C₄₄ = 63.6.", "A polycrystal, by Hill's mean: bulk modulus 205 GPa, shear modulus 70.2 GPa, Young's modulus 189 GPa, Poisson's ratio 0.35."]}, "run_times": {"this_calculation": ["Our DFT code, r²SCAN+rVV10 relaxation in a fixed cell for the elastic constants, with its SCF unconverged, 5 runs (4 atoms, 1,372 k-points, spin-polarised): 27 s to 1.7 min each on 16 vCPUs, summing to 5.1 min.", "Our DFT code, r²SCAN+rVV10 relaxation in a fixed cell for the elastic constants, 5 runs (4 atoms, 1,372 k-points, spin-polarised, 1 step): 18 s to 1.8 min each on 16 vCPUs, summing to 4.6 min.", "Together these used 2.6 vCPU-hours."]}}